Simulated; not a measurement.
{"formula": "Cu2SiSe2S", "space_group": "Cmc2_1", "property": "spontaneous polarisation and its reversal", "method": {"name": "r²SCAN, by the Berry phase along a path from a relaxed non-polar structure, at 0 K", "program": "The DFT code, with our own scripts for that structure, the path, the branch and the barrier", "known_error": "No measurement tests this route's polarisation, but those of 22 ferroelectric phases were typically 28% from the measured ones in our tests."}, "notes": ["The polarisation by this route is the change from the reference, a non-polar structure halfway to the reversed crystal, on the one branch that the Berry phase follows over 7 points of a path from there to the crystal, which are interpolated and not relaxed. It is the charge that this route carries, and one that moves other atoms, or turns whole molecules, can give another size or the opposite sign.", "The reference was relaxed with its symmetry held, and is given with its own axes, origin and order of sites.", "The shifts of the crystal's sites run from the reference to the crystal, and are measured from the mean of the S atoms.", "The reference is the top of the path. Another route could be easier.", "The ideal field comes from the path's steepest slope of the energy against the polarisation, with the whole crystal turning over at once. Real crystals switch at far lower fields, by moving the walls between domains, if they don't break down first.", "The search went on to far references, which take a large shear, or a shift of over 1.2 Å for some atom or 0.56 Å as a root mean square.", "Of four far references that were found, DFT was given only the one that a learned potential, PET-OMat, chose after relaxing each itself. No value here is the potential's.", "The remaining notes are on the crystal's structure and ground state.", "r²SCAN puts Cu's and Ag's filled d levels too high, so such a compound's gap is typically 0.6 to 1.1 eV too narrow, and can close."], "caution": "Some of these results are doubtful; see the notes after them.", "structure": {"cell": {"a": 11.426, "b": 6.575, "c": 6.225}, "sites": [["Cu", "8b", 0.1508, 0.1731, 0], ["Si", "4a", 0, 0.3394, 0.4855], ["Se", "8b", 0.1636, 0.1768, 0.3826], ["S", "4a", 0, 0.3485, 0.8521]], "relaxed_in": "r²SCAN", "starting_structure": "a calculated one, made by putting other elements into a structure from the Materials Project or the Crystallography Open Database and relaxing it with the learned potential PET-OMat"}, "values": {"spontaneous_polarisation_μC_per_cm2": null, "switching_barrier_upper_bound_meV_per_atom": 184, "polar_well_depth_upper_bound_meV_per_atom": 184, "ideal_switching_field_upper_bound_MV_per_cm": 37.3, "polarisation_by_this_route_μC_per_cm2": 58.2, "its_components_along_the_axes_μC_per_cm2": {"c": 58.1}, "quanta_between_branches_μC_per_cm2": {"c": 42.7}, "shifts_along_the_polarisation_Å": {"Cu": 0.92, "Si": 0.83, "Se": 0.19, "S": 0.0}, "reference_band_gap_eV": 1.22, "reference_energy_above_the_crystal_meV_per_atom": 184, "reference_structure": {"space_group": "Cmcm", "cell": {"a": 11.697, "b": 6.695, "c": 6.896}, "sites": [["Cu", "8g", 0.1578, 0.1726, 0.25], ["Si", "4c", 0, 0.6584, 0.25], ["Se", "8g", 0.1621, 0.8247, 0.25], ["S", "4c", 0, 0.349, 0.25]]}}, "ground_state": {"method": "r²SCAN", "program": "dft", "energy_above_hull_meV_per_atom": 32, "magnetic_order": "none"}, "notes_on_the_results": {"notes": ["The polarisation is given as this route's and not as the crystal's, since the route breaks covalent bonds of S and Si, and so doesn't show that a field could reverse the crystal.", "The path has a gap at every point that was calculated.", "A far one, in space group C2/m, lies 464 meV per atom above the crystal. It gives no polarisation, since it has no gap, or one under 0.15 eV, in r²SCAN (whose gaps are usually too narrow).", "The remaining notes are on the crystal's structure and ground state.", "Another structure of this formula, one from our own calculations in space group Cc, lies 22 meV per atom below the crystal."]}, "run_times": {"this_property": ["r²SCAN relaxation, 3 runs (12 atoms): from 17 s (36 k-points, 6 steps) to 43 s (48 k-points, 10 steps) on 4 vCPUs (AMD EPYC), summing to 91 s.", "r²SCAN relaxation, 3 runs (12 atoms): from 12 s (144 k-points, 3 steps) to 54 s (432 k-points, 6 steps) on 16 vCPUs (AMD EPYC), summing to 87 s.", "r²SCAN single point with band energies, 3 runs (12 atoms, 36 k-points): from 10 s (bands at 8 k-points) to 19 s (bands at 64 k-points) on 4 vCPUs (AMD EPYC), summing to 43 s.", "r²SCAN single point with Berry-phase polarisation, 7 runs (12 atoms, 6×6×6 k-mesh): 70 s to 1.8 min each on 4 vCPUs (AMD EPYC), summing to 11 min.", "The learned potential PET-OMat, screening of polarisation-switching paths (12 atoms, 4 paths): 26 s on 4 vCPUs (AMD EPYC).", "r²SCAN single point (12 atoms, 432 k-points): 17 s on 16 vCPUs (AMD EPYC).", "Together these used 81 vCPU-minutes."]}}